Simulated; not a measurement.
{"material": "amorphous Y₀.₉Er₀.₁O₁.₅ on 4H-SiC", "family": "amorphous insulators on GaN and silicon carbide", "design": {"channel": "4H-SiC", "host": "Y", "guest": "Er", "share": 0.1, "nitrogen": 0}, "what": "one cell of amorphous Y₀.₉Er₀.₁O₁.₅", "formula": "Er4Y36O60", "method": "Quenched from the melt with the learned potential PET-MAD, which also gave the vibrations, and relaxed with its cell in r²SCAN (our DFT code). The gap with vibrations is from one snapshot, so its difference from the gap at rest is noisy. A gap is at Γ. It passes over one filled level for every 20 anions, and up to as many empty ones that are spread over fewer than ten atoms. The optical permittivity is from r²SCAN in VASP.", "check_against_measurements": {"summary": "Barriers for holes were compared with 18 photoemission values from three groups, mostly of simple oxides on GaN. A change of insulator within one group's values was 0.63 eV off, against 1.03 eV for predicting no change, but among the metal oxides alone it was hardly better than predicting no change. Barriers for electrons failed the same check (1.6 eV off, no better than no change), and oxynitrides, the interface's own dipole and the other properties are unchecked.", "properties": {"barrier for holes": {"bar": "missed, with an error in a change of 0.63 eV, where 0.5 was allowed and predicting no change gives 1.03", "least_change_taken_as_resolved": "0.65 eV"}}, "failed": {"barrier for electrons": "an error in a change of 1.63 eV, against a bar of 0.50 and 1.60 for predicting no change"}}, "known_limit": "Against 12 measured cases on GaN and SiC, ten of this method's conduction edges were within about 0.8 eV, as often high as low. MgO's was about 3 eV too low, and that of an oxide of Al and Ti 1.5 eV too high. So a change in the barrier for electrons between insulators was no better than predicting none. Where our DFT code holds a lanthanide's 4f shell in the core, it uses pslibrary's PAW files with an added f projector. That projector was set by agreement with VASP, so a repeat in VASP isn't wholly independent.", "caveats": ["The learned potential treated Er as Y. DFT has Er with its 4f shell in the core, so the edges leave out any 4f levels.", "By our own rule, a cell is partly crystallised if its cations' strongest Bragg peak is over half a perfect crystal's. Glassy ones have 0.15 to 0.4 of it, and some lie between.", "The hybrid's gaps of these glasses can miss those of real films by about 2 eV either way. Silica's is 9.9 eV against a measured 8.9 (Afanas'ev and Stesmans, 2000), and MgO's barriers on GaN are 2.3 eV for holes and 0.1 for electrons, against a measured 1.2 and 2.8 (Supardan and colleagues, 2019)."], "quench_ps": 13.8, "partly_crystallised": false, "density_g_cm3": 5.138, "optical_permittivity_zz": 3.667, "gap_ev": {"r2scan": 3.859, "hse06": 4.835, "dielectric_dependent_pbe0": 5.767, "dielectric_dependent_pbe0_with_vibrations": 5.462}, "cations": {"Er": {"anions_around": 5.75, "median_bond_angstrom": 2.236}, "Y": {"anions_around": 6.0, "median_bond_angstrom": 2.271}}, "largest_force_left_ev_angstrom": 0.055, "structure_from_learned_potential": {"lattice_angstrom": [[11.644, 0.0, 0.0], [0.0, 11.644, 0.0], [0.0, 0.0, 11.644]], "sites_fractional": [["Er", 0.2653, 0.6398, 0.2652], ["O", 0.5969, 0.5257, 0.0315], ["O", 0.8145, 0.5823, 0.1108], ["Y", 0.6539, 0.9277, 0.6536], ["Y", 0.4702, 0.7251, 0.4447], ["Y", 0.0427, 0.4255, 0.4734], ["Y", 0.9331, 0.1339, 0.5987], ["Y", 0.9645, 0.5832, 0.2236], ["O", 0.5988, 0.4137, 0.256], ["O", 0.2915, 0.6535, 0.6775], ["O", 0.9918, 0.7821, 0.8296], ["Y", 0.726, 0.9005, 0.3533], ["O", 0.3759, 0.2913, 0.3294], ["Y", 0.1915, 0.1206, 0.0111], ["O", 0.0891, 0.9619, 0.9773], ["Y", 0.725, 0.4213, 0.1181], ["Y", 0.4332, 0.6026, 0.9822], ["O", 0.2986, 0.798, 0.1719], ["Y", 0.1117, 0.9256, 0.7752], ["Y", 0.908, 0.7547, 0.6658], ["O", 0.5286, 0.2289, 0.7857], ["O", 0.8105, 0.2118, 0.4685], ["Y", 0.1461, 0.6185, 0.8015], ["O", 0.3402, 0.5202, 0.1476], ["Y", 0.7711, 0.6357, 0.4607], ["Y", 0.2111, 0.2035, 0.2829], ["O", 0.2052, 0.4356, 0.813], ["O", 0.2997, 0.1623, 0.85], ["Y", 0.4747, 0.137, 0.4035], ["Y", 0.9266, 0.9542, 0.0821], ["Er", 0.1805, 0.7984, 0.0303], ["O", 0.3012, 0.0629, 0.3806], ["Y", 0.6946, 0.1186, 0.1373], ["O", 0.8323, 0.0038, 0.2428], ["Y", 0.9349, 0.151, 0.3208], ["Y", 0.3821, 0.3796, 0.7775], ["O", 0.9977, 0.3212, 0.6358], ["Y", 0.1849, 0.9457, 0.4851], ["O", 0.7382, 0.3541, 0.7237], ["O", 0.7959, 0.732, 0.2998], ["Y", 0.3923, 0.1021, 0.6889], ["O", 0.5214, 0.7928, 0.6092], ["O", 0.0637, 0.0974, 0.7252], ["O", 0.0553, 0.1278, 0.1655], ["O", 0.6004, 0.5937, 0.5006], ["Y", 0.6102, 0.6388, 0.6968], ["Y", 0.4726, 0.1169, 0.9472], ["O", 0.0298, 0.438, 0.122], ["O", 0.8006, 0.3595, 0.9608], ["O", 0.5826, 0.9978, 0.043], ["O", 0.0126, 0.7389, 0.1021], ["O", 0.5013, 0.7168, 0.8419], ["Y", 0.6706, 0.6965, 0.157], ["O", 0.2355, 0.8104, 0.8532], ["O", 0.7729, 0.0699, 0.6701], ["Y", 0.3774, 0.8114, 0.7351], ["Y", 0.7176, 0.3519, 0.3841], ["O", 0.0679, 0.2803, 0.3668], ["O", 0.7712, 0.8301, 0.5262], ["O", 0.222, 0.6164, 0.9758], ["O", 0.5674, 0.8021, 0.3021], ["O", 0.214, 0.4564, 0.5223], ["O", 0.727, 0.7966, 0.7737], ["O", 0.5795, 0.2515, 0.0484], ["O", 0.5199, 0.7642, 0.0673], ["O", 0.0206, 0.0468, 0.455], ["Y", 0.3872, 0.4064, 0.4753], ["O", 0.3489, 0.0351, 0.0682], ["Y", 0.6297, 0.3668, 0.879], ["Er", 0.1934, 0.4266, 0.0161], ["O", 0.0891, 0.2667, 0.9335], ["Y", 0.9427, 0.2703, 0.0453], ["O", 0.3283, 0.2691, 0.6277], ["Y", 0.8955, 0.6824, 0.9637], ["O", 0.9742, 0.5461, 0.8652], ["O", 0.3733, 0.5759, 0.3991], ["O", 0.529, 0.4878, 0.7671], ["Y", 0.1442, 0.2632, 0.7498], ["O", 0.8431, 0.102, 0.0234], ["O", 0.2651, 0.2719, 0.1157], ["Y", 0.4527, 0.9124, 0.1704], ["O", 0.5644, 0.2963, 0.4859], ["O", 0.5843, 0.0454, 0.2862], ["O", 0.8042, 0.2686, 0.2177], ["O", 0.0747, 0.8286, 0.6027], ["Y", 0.6586, 0.2159, 0.6321], ["O", 0.5056, 0.9721, 0.8038], ["O", 0.0216, 0.5883, 0.6218], ["Er", 0.6144, 0.8512, 0.9241], ["O", 0.2743, 0.9614, 0.6535], ["O", 0.1013, 0.5955, 0.3522], ["Y", 0.4405, 0.3643, 0.1518], ["O", 0.8602, 0.4868, 0.3833], ["O", 0.7702, 0.8139, 0.0378], ["O", 0.4004, 0.4047, 0.9588], ["Y", 0.1834, 0.6505, 0.5284], ["O", 0.5383, 0.0653, 0.5677], ["O", 0.2786, 0.7874, 0.4315], ["Y", 0.8944, 0.4564, 0.7277], ["O", 0.7932, 0.6001, 0.6507]]}, "structure_after_r2scan": {"lattice_angstrom": [[11.476, 0.05, 0.353], [0.05, 11.53, -0.08], [0.353, -0.08, 11.807]], "sites_fractional": [["Er", 0.266, 0.649, 0.266], ["O", 0.5917, 0.5172, 0.0378], ["O", 0.8112, 0.5812, 0.1166], ["Y", 0.6578, 0.9297, 0.6577], ["Y", 0.4645, 0.724, 0.4528], ["Y", 0.044, 0.4258, 0.4663], ["Y", 0.941, 0.1397, 0.5926], ["Y", 0.9618, 0.5858, 0.2249], ["O", 0.5924, 0.4175, 0.2638], ["O", 0.3043, 0.6547, 0.6592], ["O", 0.9749, 0.7913, 0.8324], ["Y", 0.7187, 0.9026, 0.357], ["O", 0.3758, 0.2871, 0.329], ["Y", 0.1902, 0.121, 0.0131], ["O", 0.0934, 0.9592, 0.9764], ["Y", 0.7214, 0.4195, 0.1205], ["Y", 0.4346, 0.5977, 0.9782], ["O", 0.2867, 0.8017, 0.1651], ["Y", 0.1048, 0.9258, 0.7786], ["Y", 0.9061, 0.7541, 0.6694], ["O", 0.5336, 0.2274, 0.7881], ["O", 0.8125, 0.2219, 0.4708], ["Y", 0.154, 0.6127, 0.796], ["O", 0.3299, 0.5243, 0.1429], ["Y", 0.7696, 0.6408, 0.4614], ["Y", 0.2161, 0.1926, 0.2788], ["O", 0.2137, 0.4332, 0.8122], ["O", 0.3032, 0.1558, 0.8545], ["Y", 0.4734, 0.1375, 0.4106], ["Y", 0.9236, 0.947, 0.08], ["Er", 0.1801, 0.7928, 0.0255], ["O", 0.3092, 0.0533, 0.3738], ["Y", 0.6911, 0.1161, 0.1386], ["O", 0.8294, 0.002, 0.2428], ["Y", 0.9326, 0.1503, 0.3179], ["Y", 0.3925, 0.3739, 0.7796], ["O", 0.0053, 0.3232, 0.6339], ["Y", 0.1871, 0.9487, 0.4907], ["O", 0.7403, 0.3554, 0.7239], ["O", 0.7895, 0.7329, 0.2993], ["Y", 0.3982, 0.0972, 0.6958], ["O", 0.5273, 0.7943, 0.6096], ["O", 0.072, 0.0959, 0.7088], ["O", 0.0533, 0.1297, 0.1628], ["O", 0.5967, 0.5852, 0.5027], ["Y", 0.6084, 0.639, 0.6979], ["Y", 0.4728, 0.119, 0.9528], ["O", 0.0273, 0.4401, 0.1188], ["O", 0.804, 0.3593, 0.9606], ["O", 0.5785, 0.9972, 0.0448], ["O", 0.0106, 0.741, 0.0982], ["O", 0.4962, 0.7227, 0.8464], ["Y", 0.6615, 0.6972, 0.1622], ["O", 0.2236, 0.7995, 0.8445], ["O", 0.7783, 0.0733, 0.6661], ["Y", 0.379, 0.8125, 0.7373], ["Y", 0.715, 0.3598, 0.3842], ["O", 0.0689, 0.2773, 0.3635], ["O", 0.7746, 0.8312, 0.5244], ["O", 0.2247, 0.6132, 0.9685], ["O", 0.558, 0.8038, 0.3069], ["O", 0.2147, 0.4567, 0.5132], ["O", 0.7219, 0.795, 0.7725], ["O", 0.5806, 0.2517, 0.0533], ["O", 0.5149, 0.762, 0.0709], ["O", 0.0265, 0.0479, 0.4454], ["Y", 0.3936, 0.4132, 0.4659], ["O", 0.3451, 0.0433, 0.0808], ["Y", 0.6334, 0.3642, 0.885], ["Er", 0.1967, 0.4255, 0.0156], ["O", 0.0939, 0.267, 0.9332], ["Y", 0.9427, 0.2703, 0.0465], ["O", 0.33, 0.2632, 0.6338], ["Y", 0.8958, 0.6776, 0.9683], ["O", 0.9772, 0.5465, 0.8597], ["O", 0.3773, 0.5779, 0.3848], ["O", 0.5316, 0.4958, 0.7898], ["Y", 0.1492, 0.2634, 0.7456], ["O", 0.8458, 0.0993, 0.0237], ["O", 0.2638, 0.2758, 0.1181], ["Y", 0.4413, 0.9161, 0.1787], ["O", 0.5619, 0.2992, 0.4896], ["O", 0.5831, 0.0457, 0.2885], ["O", 0.8007, 0.2681, 0.2192], ["O", 0.0762, 0.8294, 0.6059], ["Y", 0.6644, 0.2196, 0.6269], ["O", 0.5076, 0.9717, 0.8085], ["O", 0.0251, 0.5889, 0.626], ["Er", 0.6107, 0.8487, 0.9281], ["O", 0.2816, 0.958, 0.6537], ["O", 0.0998, 0.5996, 0.3509], ["Y", 0.4364, 0.3695, 0.1535], ["O", 0.8629, 0.4913, 0.381], ["O", 0.764, 0.8112, 0.0377], ["O", 0.3995, 0.3949, 0.96], ["Y", 0.1817, 0.6519, 0.5257], ["O", 0.5472, 0.0639, 0.5662], ["O", 0.2776, 0.7887, 0.4238], ["Y", 0.8968, 0.4585, 0.7255], ["O", 0.7932, 0.5984, 0.6451]]}, "run_times": ["r²SCAN and HSE06 on the channel's crystal in our DFT code (8 atoms): 8 s on 16 vCPUs (Intel Xeon).", "melt, quench and vibrations of the glass with PET-MAD, 6 runs (100 atoms): 1,072 to 1,211 s each on 4 vCPUs (Intel Xeon).", "r²SCAN relaxation of the glass in our DFT code, 6 runs (100 atoms): 222 to 445 s each on 16 vCPUs (AMD EPYC, Intel Xeon).", "levels of the glass in our DFT code, once with HSE06 and twice with dielectric-dependent PBE0, 6 runs (100 atoms): 214 to 324 s each on 16 vCPUs (AMD EPYC).", "melt and quench of the insulator on the channel with PET-MAD, 10 runs (275 atoms): 852 to 2,474 s each on 16 vCPUs (AMD EPYC, Intel Xeon).", "r²SCAN relaxation of the stack in our DFT code, 10 runs (371 atoms): 258 to 572 s each on 16 vCPUs (AMD EPYC, Intel Xeon)."]}